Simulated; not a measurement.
{"formula": "ScTi3", "space_group": "Pmmn", "property": "Bader charges", "method": {"name": "r²SCAN, with Bader's analysis of the density", "program": "our DFT code", "known_error": "In our tests on over 100 crystals, our DFT code's and VASP's mean charges of an element differed by 0.01 e in the median, and by about 0.3 e at most, in perchlorates, where our DFT code's match a calculation with all the electrons."}, "notes": ["Sites are numbered by element in the order of the structure's list, and are given only where an element's atoms differ by 0.05 e or more.", "A Bader charge is not an oxidation state: in a salt it's usually smaller, and in an alloy it also counts how the atoms share the space.", "Our own script averages the atoms' charges, and gives any maximum of the density on a bond between two like atoms of a non-metal or metalloid to those atoms.", "Electrons between the atoms, as in an electride, count as an atom's unless the density has a maximum there."], "caution": "The crystal's structure or ground state is in some doubt; see the notes after the results.", "values": {"mean_charges_e": {"Sc": 1.16, "Ti": -0.39}, "charges_of_unlike_sites_e": {"Ti1": -0.44, "Ti2": -0.36}, "mean_basin_volumes_Å3": {"Sc": 12.9, "Ti": 21.0}}, "structure": {"origin_choice": 2, "cell": {"a": 4.751, "b": 6.068, "c": 5.266}, "sites": [["Sc", "2a", 0.25, 0.25, 0.158], ["Ti", "2b", 0.25, 0.75, 0.1889], ["Ti", "4e", 0.25, 0.0046, 0.6611]], "relaxed_in": "r²SCAN", "starting_structure": "a calculated one from the Open Quantum Materials Database"}, "ground_state": {"method": "r²SCAN", "program": "our DFT code", "energy_above_hull_meV_per_atom": 72, "magnetic_order": "antiferromagnetic"}, "notes_on_the_results": {"notes": ["The remaining notes are on the crystal's structure and ground state.", "DFT often gives a metal weak moments that the real one lacks, so this one's may not be real."]}, "run_times": {"this_property": ["Our DFT code, r²SCAN single point with Bader charges (8 atoms, 588 k-points, spin-polarised): 61 s on 16 vCPUs (AMD EPYC)."]}}